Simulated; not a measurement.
{"formula": "Ba2Ni2Sn2N", "space_group": "C2/m", "property": "electric field gradients and quadrupole couplings", "method": {"name": "r²SCAN", "program": "our DFT code", "known_error": "In our tests on 74 crystals, 83 quadrupole couplings of various elements lay typically 10% from the measured ones, and within 25% four times in five, though small ones can be far off."}, "notes": ["The gradients are for atoms at rest. Vzz is the tensor's principal value of largest size. A coupling is the size of eQVzz/h, for the isotope's tabulated quadrupole moment Q (Stone, IAEA, INDC(NDS)-0833, 2021).", "Spin–orbit coupling is left out, which can move the gradients at and beside Sn. In our tests it moved some heavy elements' by next to nothing, and Bi's in Bi₂Se₃ by over half.", "The gradient at Ni is less sure than the known error says. In our repeats of gradients over 0.3 × 10²¹ V/m² that passed our other checks, our DFT code's and VASP's sizes differed by over a quarter at 17 of 48 sites of Ni and 12 of 44 of Ir, against 4% of all others."], "caution": "Some of these results are doubtful; see the notes after them.", "values": {"sites": {"Ba": {"Vzz_1e21_V_per_m2": 7.01, "asymmetry": 0.14, "isotope": "137Ba", "quadrupole_coupling_size_MHz": 40.0, "highest_NQR_line_MHz": 20.1}, "Ni": {"Vzz_1e21_V_per_m2": -2.68, "asymmetry": 0.92, "isotope": "61Ni", "quadrupole_coupling_size_MHz": 10.5, "highest_NQR_line_MHz": 5.95}, "Sn": {"Vzz_1e21_V_per_m2": 7.5, "asymmetry": 0.36}, "N": {"Vzz_1e21_V_per_m2": -1.66, "asymmetry": 0.38, "Vzz_axis": "at 15° to its shortest bond (to Ni)", "isotope": "14N", "quadrupole_coupling_size_MHz": 0.822, "highest_NQR_line_MHz": 0.694}}}, "structure": {"cell": {"a": 12.719, "b": 4.253, "c": 7.756, "beta": 125.27}, "sites": [["Ba", "4i", 0.4427, 0, 0.189], ["Ni", "4i", 0.1556, 0, 0.2275], ["Sn", "4i", 0.207, 0, 0.6044], ["N", "2a", 0, 0, 0]], "relaxed_in": "r²SCAN", "starting_structure": "a calculated one from the Alexandria database"}, "ground_state": {"method": "r²SCAN", "program": "our DFT code", "energy_above_hull_meV_per_atom": 0, "magnetic_order": "none"}, "notes_on_the_results": {"notes": ["By Löwdin's projections, N's p orbital along the axis of Vzz holds 1.41 electrons, and the two across it 1.39 each on average. These counts move charge from anions to cations, so they compare only between sites with like neighbours, and to about 0.03 electron. In our tests an imbalance of under 0.2 electron followed the gradient poorly.", "At Ba, Ni and Sn, a coarser mesh of k-points may change the gradient by up to a quarter, or by 0.04 × 10²¹ V/m² where it is small.", "Where the asymmetry is near 1, Vzz's sign and axis say little."]}, "run_times": {"this_property": ["Our DFT code, r²SCAN single point with electric field gradients, 2 runs (7 atoms): 21 s (1,080 k-points) and 35 s (2,400 k-points) on 16 vCPUs (AMD EPYC).", "Our DFT code, r²SCAN single point (7 atoms, 540 k-points): 15 s on 16 vCPUs (AMD EPYC).", "Together these used 19 vCPU-minutes."]}}